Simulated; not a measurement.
{"formula": "HgP2", "space_group": "P4_32_12", "property": "point defect", "of": {"defect": "As on P's site", "site": ["P", "8b", 0.0181, 0.0192, 0.6257]}, "method": {"name": "r²SCAN supercell at one k-point, searched from several starting structures in PBEsol, corrected for its size, and set against HSE06's band edges", "program": "VASP 6.6.1, with our DFT code for the band edges and the permittivity, and pydefect 0.10.1 for the correction"}, "notes": ["An electron that might trap itself beside it wasn't sought. Only the nearest neighbours are listed, so longer bonds may be left out.", "The remaining notes are on the crystal's structure and ground state.", "The gap in r²SCAN is typically 20 to 30% too narrow, by our tests."], "caution": "Some of these results are doubtful; see the notes after them.", "structure": {"cell": {"a": 5.291, "c": 19.747}, "sites": [["Hg", "8b", 0.1294, 0.3486, 0.2047], ["P", "8b", 0.0181, 0.0192, 0.6257], ["P", "8b", 0.1892, 0.708, 0.4343]], "relaxed_in": "r²SCAN", "starting_structure": "a guess, made by putting other elements into another crystal's structure, and relaxing or resizing it with learned potentials"}, "values": {"host_band_gap_eV": 1.82, "stable_charges": [0], "transition_levels": [], "formation_energy_with_fermi_level_at_valence_band_top_eV": {"+2": 0.44, "0": 0.16}, "formation_energy_with_fermi_level_in_mid_gap_eV": 0.16, "growth_for_these_energies": {"favours_the_defect": "most", "chemical_potentials_from_elements_at_0_K_eV": {"As": 0.0, "P": -0.01}, "in_equilibrium_with": ["elemental As", "elemental Hg"]}}, "ground_state": {"method": "r²SCAN", "program": "our DFT code", "energy_above_hull_meV_per_atom": 0, "magnetic_order": "none"}, "notes_on_the_results": {"notes": ["Charges from +2 to −2 were calculated, in a supercell of 96 atoms whose images lie 10.6 Å apart. There, at one mean-value k-point, away from Γ, VASP relaxed 18 defect structures with PBEsol, and then, with r²SCAN, the best at each charge that the defect held. A relaxation stops, often at its first step in the second functional, once it is predicted to gain under 4 meV more in the first or 8 meV in the second, and that gain is counted. One that runs out of steps may have up to 50 meV left. The size correction (after Kumagai and Oba) uses a static permittivity of 15.4 to 15.8 by axis. Of two sites it is on the one that is lowest at a charge of 0, by 0.02 eV in PBEsol. Its other charges were started only there, and on another site its levels may differ.", "Aligned by the mean electrostatic potential, HSE06's valence-band top lies 0.25 eV below r²SCAN's, and its conduction-band bottom 0.20 eV above r²SCAN's, whose gap is 1.36 eV with the supercell's settings. These values leave out spin–orbit coupling, which hardly changes the ground state's gap. Unless it is said below, a deep level stays put while those edges move, so its depth changes by that edge's shift.", "The defect is neutral at every Fermi level, with no level in the gap. No positive state was found to be stable in the gap (though the crossing (+2/0) lies only 0.14 eV inside the valence band).", "At a charge of 0, it has 2 P at 2.28 to 2.32 Å and 2 Hg at 2.70 Å, where P had 2 P at 2.17 to 2.21 Å and 2 Hg at 2.61 Å.", "At a charge of +2 it or the atoms near it can rearrange, but the best such structure that was found misses being stable by 0.28 eV where it comes nearest: it has 3 P at 2.30 to 2.43 Å, where P had 2 P at 2.17 to 2.21 Å and 2 Hg at 2.61 Å (of which 2 Hg are now 3.08 to 3.19 Å away), and lies 0.3 Å off the site, and one P atom has moved 1.2 Å towards the defect's site.", "Another form of this crystal is 3 meV per atom lower, so this one may be unstable to a distortion that this supercell can't hold."], "on_the_method": {"known_error": "This sort of defect wasn't checked systematically, but donors' levels deeper than 0.1 eV were 0.4 eV from measured ones on average, and anion vacancies' 0.6 eV; formation energies were 0.5 eV off for Schottky and Frenkel pairs, nearly all in halides, and a like calculation of neutral oxygen vacancies was 0.8 eV off."}}, "run_times": {"this_property": ["Our DFT code, r²SCAN single point (24 atoms, 18 k-points): 10 s on 4 vCPUs (AMD EPYC).", "Our DFT code, HSE06 single point with band energies (24 atoms, 36 k-points, bands at 2 k-points): 2.8 min on 32 vCPUs (Intel Xeon).", "Our DFT code, r²SCAN single point with band energies (24 atoms, 36 k-points, bands at 4 k-points): 19 s on 4 vCPUs (AMD EPYC).", "Our DFT code, r²SCAN DFPT Γ-point phonons, permittivity and Born charges with their ground state (24 atoms, 50 k-points, further k-points of its own for the field's response): 3.1 min on 16 vCPUs (AMD EPYC).", "pydefect, finite-size charge corrections, 14 runs: 2 to 4 s each on 4 vCPUs, summing to 36 s.", "Its runs, timed or not, include those on the perfect crystal, and any on an element, but not those behind its hull of competing phases."]}}